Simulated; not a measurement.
{"formula": "SrHfSe3", "space_group": "Pnma", "property": "electric field gradients and quadrupole couplings", "method": {"name": "r²SCAN+rVV10", "program": "dft", "known_error": "In our tests on 74 crystals, 83 quadrupole couplings of various elements lay typically 10% from the measured ones, and within 25% four times in five, though small ones can be far off."}, "notes": ["The gradients are for atoms at rest. Vzz is the tensor's principal value of largest size. A coupling is the size of eQVzz/h, for the isotope's tabulated quadrupole moment Q (Stone, IAEA, INDC(NDS)-0833, 2021). A site's number counts its element's sites in the structure's order.", "Spin–orbit coupling is left out, which can move the gradients at and beside Hf. In our tests it moved some heavy elements' by next to nothing, and Bi's in Bi₂Se₃ by over half.", "The remaining notes are on the crystal's structure and ground state.", "The gap in r²SCAN+rVV10 is typically 20 to 30% too narrow, by our tests.", "With spin–orbit coupling a gap in r²SCAN+rVV10 is usually too narrow, so it needn't be nearer the real one than the gap without."], "caution": "Some of these results are doubtful; see the notes after them.", "structure": {"cell": {"a": 7.41, "b": 10.129, "c": 6.945}, "sites": [["Sr", "4c", 0.0899, 0.25, 0.469], ["Hf", "4a", 0, 0, 0], ["Se", "4c", 0.484, 0.25, 0.6039], ["Se", "8d", 0.1922, 0.551, 0.6853]], "relaxed_in": "r²SCAN+rVV10", "starting_structure": "a calculated one from the Open Quantum Materials Database"}, "values": {"sites": {"Sr": {"Vzz_1e21_V_per_m2": -3.1, "asymmetry": 0.0, "isotope": "87Sr", "quadrupole_coupling_size_MHz": 22.8, "highest_NQR_line_MHz": 3.81}, "Hf": {"Vzz_1e21_V_per_m2": 4.72, "asymmetry": 0.21, "Vzz_axis": "at 84° to its shortest bond (to Se)", "isotope": "177Hf", "quadrupole_coupling_size_MHz": 385, "highest_NQR_line_MHz": 82.1}, "Se1": {"Vzz_1e21_V_per_m2": 5.91, "asymmetry": 0.37}, "Se2": {"Vzz_1e21_V_per_m2": 6.46, "asymmetry": 0.95}}}, "ground_state": {"method": "r²SCAN+rVV10", "program": "dft", "energy_above_hull_meV_per_atom": 25, "magnetic_order": "none"}, "notes_on_the_results": {"notes": ["Where the asymmetry is near 1, Vzz's sign and axis say little.", "The remaining notes are on the crystal's structure and ground state.", "The ground state's band edges weren't searched for again with spin–orbit coupling, so its gap with that may be too wide."]}, "run_times": {"this_property": ["r²SCAN+rVV10 single point with electric field gradients (20 atoms, 72 k-points): 21 s on 16 vCPUs (Intel Xeon)."]}}